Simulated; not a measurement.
{"formula": "Cd2Os2O7", "space_group": "Fd-3m", "property": "altermagnetism and spin splitting", "method": {"name": "r²SCAN", "program": "dft", "known_error": "Its classing of a given order agreed with a second analysis for all 137 antiferromagnets in our tests, so it is as sure as the calculated order and structure."}, "notes": ["The values leave out spin–orbit coupling.", "The remaining notes are on the crystal's structure and ground state.", "With spin–orbit coupling a gap in r²SCAN is usually too narrow, so it needn't be nearer the real one than the gap without.", "The magnetic orders were compared without spin–orbit coupling, which is strong on Os, and can change which is lowest.", "r²SCAN can choose the wrong magnetic order, or give one to a crystal that really has none."], "caution": "The crystal's structure or ground state is in some doubt; see the notes after the results.", "values": {"is_altermagnet": false, "largest_spin_moment_within_a_sphere_μB": 1.07, "best_other_order_less_best_altermagnet_meV_per_magnetic_atom": -24}, "measured": ["Measured: ordered moment 0.59 μB (for Os, by neutron diffraction).", "Measured: ordered moment 0.59 μB (cubic pyrochlore, powder, for Os, neutron diffraction)."], "structure": {"origin_choice": 2, "cell": {"a": 10.196}, "sites": [["Cd", "16c", 0, 0, 0], ["Os", "16d", 0.5, 0.5, 0.5], ["O", "8a", 0.125, 0.125, 0.125], ["O", "48f", 0.4309, 0.125, 0.125]], "relaxed_in": "r²SCAN", "starting_structure": "a calculated one from the Materials Project"}, "ground_state": {"method": "r²SCAN", "program": "dft", "energy_above_hull_meV_per_atom": 0, "magnetic_order": "antiferromagnetic"}, "notes_on_the_results": {"notes": ["In the calculated order, spins are opposed in 2/3 of the Os–Os pairs at 3.60 Å. The real crystal's pattern can be another.", "It isn't an altermagnet, since a translation takes one spin's atoms to the other's, which makes the two spins' bands the same at every k-point. Of the orders that were searched, the best altermagnet lies 24 meV per Os higher. That compares the best order of each sort on the structure and k-points of the search's rougher runs, and so leaves out what each gains by relaxing. The two oppose about the same shares of the near pairs of spins, so a list of orders by those shares may show them as one.", "The remaining notes are on the crystal's structure and ground state.", "In its magnetic order, a distortion shifts atoms by up to 0.07 Å, which is averaged out in the structure that is given.", "The ground state's band edges weren't searched for again with spin–orbit coupling, so its gap with that may be too wide.", "Without a U, the gap in r²SCAN of a compound with moments on an open d shell can be several times too narrow."]}}